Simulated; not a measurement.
{"formula": "Fe2PtO", "space_group": "C2", "property": "magnetic ground state among collinear orders", "method": {"name": "r²SCAN", "program": "dft", "known_error": "On metals of V to Ni other than oxides and halides in our tests, it told rightly whether a magnet has a net moment or is an antiferromagnet in 82 of 96, made strong magnets' net moments 14% too large on average, and gave moments to 13 of 22 that have no magnetic order. Its competing phases and elements may have used any of our builds. Put on one zero, their energies agreed within 0.13 meV per atom in nine of ten, but about one magnetic run in fifty ended in another state."}, "notes": ["The moments are spins alone, and a site's is that within a sphere whose radius is about 0.4 of its atom's shortest bond.", "A label such as Fe2 counts that element's sites, in the structure's order.", "The values with spin–orbit coupling rest on a further run, with no atom moved and the spins started along c. All the others leave it out.", "Moments that are too large can reverse the polarisation's sign, as they do in iron.", "In our tests r²SCAN made most magnetic metals' net moments too large, a few by over half. A weak moment can be several times too large, and even a large one may not be real."], "caution": "Some of these results are doubtful; see the notes after them.", "structure": {"cell": {"a": 7.548, "b": 6.978, "c": 5.186, "beta": 127.19}, "sites": [["Fe", "4c", 0.1455, 0, 0.4584], ["Fe", "4c", 0.2275, 0.3484, 0.9194], ["Pt", "2a", 0, 0.5754, 0], ["Pt", "2b", 0, 0.6683, 0.5], ["O", "2a", 0, 0.988, 0], ["O", "2b", 0, 0.224, 0.5]], "relaxed_in": "r²SCAN", "starting_structure": "a calculated one from the Alexandria database"}, "values": {"magnetic_order": "ferromagnetic", "kind_of_order_is_decided_in_this_method": true, "net_moment_μB_per_formula_unit": 7.72, "magnetisation_T": 1.65, "site_moments_μB": {"Fe2": 3.3, "Fe1": 3.21, "Pt2": 0.45, "Pt1": 0.5, "O2": 0.28, "O1": 0.3}, "spin_polarisation_at_fermi_level_percent": -50, "with_spin_orbit": {"sizes_of_spin_moments_μB": {"Fe": 3.26, "Pt": 0.48, "O": 0.29}, "net_spin_moment_μB_per_formula_unit": 7.74}, "without_it_on_the_same_k_points": {"sizes_of_spin_moments_μB": {"Fe": 3.26, "Pt": 0.49, "O": 0.29}, "net_spin_moment_μB_per_formula_unit": 7.75}, "list_of_orders": [{"order": "parallel spins", "energy_meV_per_magnetic_atom": 0}, {"order": "spins opposed in half of the Fe1–Fe2 pairs at 2.86 Å, none at 2.95 Å, none at 3.20 Å and all of the Fe1–Fe1 pairs at 3.85 Å, with much smaller moments on some of the Pt and O", "energy_meV_per_magnetic_atom": 37}, {"order": "spins opposed in none of the Fe1–Fe2 pairs at 2.86 Å, none at 2.95 Å, half at 3.20 Å and none of the Fe1–Fe1 pairs at 3.85 Å, with much smaller moments on some of the Pt", "energy_meV_per_magnetic_atom": 63}]}, "ground_state": {"method": "r²SCAN", "program": "dft", "energy_above_hull_meV_per_atom": 380}, "notes_on_the_results": {"notes": ["By their coarse meshes of k-points, the list's energies can be several meV off.", "The polarisation is averaged over about 0.1 eV, and is negative since it favours the minority spin.", "The crystal's relaxation began in space group I-42d with 8 atoms in the primitive cell, and didn't keep that symmetry.", "The pairs that O bridges at over 140° are Fe–O–Fe at 3.85 Å (175°).", "This is the lowest state found from 34 collinear starts. The list's distances and energies, per Fe, are from rougher runs with fewer k-points, on one structure close to the final one. With the two compared states relaxed and with the full k-points, the best other state lies 15.2 meV per Fe higher. The list leaves out further states, from +78 up.", "Parallel spins gain 86 meV per Fe by a distortion that changes the crystal's symmetry, to which an opposed order led, and the comparison allows for that."]}}